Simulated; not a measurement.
{"formula": "VO2", "space_group": "C2/m", "property": "magnetic ground state among collinear orders", "method": {"name": "r²SCAN+U (U = 1 eV on V)", "program": "dft", "known_error": "On oxides and halides with a U in our tests, it told rightly whether a magnet has a net moment or is an antiferromagnet in 158 of 184, missed measured ordered moments by 0.3 μB on average, and gave an order to 10 of 11 that really have none. Its competing phases and elements may have used one too. Put on one zero, their energies agreed within 0.13 meV per atom in nine of ten, but about one magnetic run in fifty ended in another state."}, "notes": ["The moments are spins alone, and a site's is that within a sphere whose radius is about 0.4 of its atom's shortest bond.", "A label such as V1 counts that element's sites, in the structure's order.", "A crystal with this formula and space group has been made, but this one began from another, predicted structure, and needn't have the same arrangement of atoms.", "A U can give moments to a compound with one d electron that really has none, as it does the metal SrVO₃, and VO₂, whose ions really pair."], "caution": "Some of these results are doubtful; see the notes after them.", "values": {"magnetic_order": "ferromagnetic", "kind_of_order_is_decided_in_this_method": true, "net_moment_μB_per_formula_unit": 1.0, "magnetisation_T": 0.34, "site_moments_μB": {"V1": 0.86, "V2": 0.76, "V3": 0.8, "O2": -0.07, "O3": -0.03, "O4": -0.06}, "list_of_orders": [{"order": "parallel spins", "energy_meV_per_magnetic_atom": 0}, {"order": "spins opposed in all of the V1–V3 pairs at 2.89 Å, none of the V3–V3 pairs at 2.98 Å, none of the V2–V3 pairs at 3.67 Å and all of the V1–V3 pairs at 3.81 Å", "energy_meV_per_magnetic_atom": 9.7}, {"order": "spins opposed in none of the V1–V3 pairs at 2.89 Å, half of the V3–V3 pairs at 2.98 Å, half of the V2–V3 pairs at 3.67 Å and none of the V1–V3 pairs at 3.81 Å", "energy_meV_per_magnetic_atom": 10.6}, {"order": "spins opposed in none of the V1–V3 pairs at 2.89 Å, all of the V3–V3 pairs at 2.98 Å, all of the V2–V3 pairs at 3.67 Å and all of the V1–V3 pairs at 3.81 Å", "energy_meV_per_magnetic_atom": 24}]}, "structure": {"cell": {"a": 8.987, "b": 8.183, "c": 5.556, "beta": 93.97}, "sites": [["V", "2a", 0, 0, 0], ["V", "2d", 0, 0.5, 0.5], ["V", "8j", 0.2363, 0.1865, 0.2478], ["O", "4i", 0.1134, 0, 0.3063], ["O", "4i", 0.3839, 0, 0.2159], ["O", "8j", 0.1412, 0.1681, 0.9363], ["O", "8j", 0.1409, 0.3299, 0.4118]], "relaxed_in": "r²SCAN+U (U = 1 eV on V)", "starting_structure": "a calculated one from the Alexandria database"}, "ground_state": {"method": "r²SCAN+U", "program": "dft", "energy_above_hull_meV_per_atom": 74}, "notes_on_the_results": {"notes": ["By their coarse meshes of k-points, the list's energies can be several meV off.", "The crystal lies 74 meV per atom above another structure of this formula, one from our own calculations in space group P2_1/c.", "Another structure of this formula, a measured one (COD 3000344) in space group P2_1/c, lies 66 meV per atom below the crystal.", "The pairs that O bridges at over 140° are V–O–V at 3.67 Å (162°) and 3.81 Å (159°).", "This is the lowest state found from 15 collinear starts. The list's distances and energies, per V, are from rougher runs with fewer k-points, on the structure relaxed from parallel spins. With the two compared states relaxed and with the full k-points, the best other state lies 8.8 meV per V higher. The list leaves out further states, from +13.0 up.", "The electrons with a U may settle in several states, and this is the lowest that a search found in this cell."]}}